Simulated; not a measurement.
{"formula": "Ga(SO4)F", "space_group": "C2/c", "property": "surface energy and band edges", "of": {"face": "(0 0 1)", "termination": "half a plane of Ga, with O at 0.48 Å beneath it as cut"}, "method": {"name": "r²SCAN on a slab, with HSE06 for the band edges that are marked so", "program": "dft", "known_error": "In our tests on ten faces, ionisation energies were on average 0.4 eV off in HSE06 and 0.8 in r²SCAN, and up to 1.1 and 1.7 too low (MgO), and seven faces' affinities 0.3 and 0.4 eV off on average, and up to 0.9 and 1.2; the surface energy is untested."}, "notes": ["The band edges are the crystal's own, and leave out the face's states in the gap.", "The cut leaves half of one plane on each side, and a face that ends in a whole plane can have very different values.", "The cut breaks 7.9 Ga–O (1.94 to 1.95 Å) and 4.0 Ga–F (1.90 Å) bonds per nm², for the two new faces together.", "The slab is bare and stoichiometric. A learned potential (PET-OMat) chose its cut and starting positions, from which r²SCAN relaxed it, with its middle held. A reconstruction may have been missed.", "The remaining notes are on the crystal's structure and ground state.", "The gap in r²SCAN is typically 20 to 30% too narrow, by our tests."], "caution": "Some of these results are doubtful; see the notes after them.", "structure": {"cell": {"a": 7.17, "b": 7.021, "c": 7.179, "beta": 119.77}, "sites": [["Ga", "4c", 0.25, 0.25, 0], ["S", "4e", 0, 0.1336, 0.25], ["O", "8f", 0.0986, 0.261, 0.1606], ["O", "8f", 0.1662, 0.0156, 0.4229], ["F", "4e", 0, 0.6639, 0.25]], "relaxed_in": "r²SCAN", "starting_structure": "a calculated one, made by putting other elements into a structure from the Materials Project or the Crystallography Open Database and relaxing it with the learned potential PET-OMat", "slab": {"atoms": 84, "thickness_A": 18.7, "surface_cell": {"a": 7.17, "b": 7.02, "gamma": 90.0}}}, "values": {"surface_energy_J_per_m2": 0.75, "ionisation_energy_eV": 9.72, "electron_affinity_eV": 4.76, "ionisation_energy_hse06_eV": 10.66, "electron_affinity_hse06_eV": 4.41, "gap_at_face_eV": 4.36, "filled_surface_states_above_valence_top_eV": 0.61, "tensile_surface_stress_averaged_over_directions_N_per_m": -0.8, "outer_atoms_move_out_from_slab_middle_A": {"Ga": -1.65}}, "ground_state": {"method": "r²SCAN", "program": "dft", "energy_above_hull_meV_per_atom": 0, "magnetic_order": "none"}, "notes_on_the_results": {"notes": ["Relaxing forms new Ga–F bonds of 1.97 Å in place of severed ones.", "It moves Ga atoms by up to 2.2 Å, so the values are of a face that has rearranged, and may no longer end as it was cut."]}, "run_times": {"this_property": ["The learned potential PET-OMat, first guess at the structure, which DFT may not use (14 atoms): 14 s on 4 vCPUs (AMD EPYC).", "The learned potential PET-OMat, screening and relaxations of candidate slabs, 4 runs (at most 128 atoms): from 2.0 min (1 face) to 14 min (13 faces) on 16 vCPUs (AMD EPYC), summing to 21 min.", "r²SCAN relaxation in a fixed cell, 6 runs (cell with vacuum): from 22 s (56 atoms, 9 k-points, 6 steps) to 44 s (84 atoms, 9 k-points, 8 steps) on 16 vCPUs (AMD EPYC), summing to 3.2 min.", "r²SCAN single point, 10 runs: from 8 s (56 atoms, 4 k-points, cell with vacuum) to 4.6 min (98 atoms, 55 k-points, cell with vacuum) on 16 vCPUs (AMD EPYC), summing to 7.8 min.", "r²SCAN single point, 6 runs: from 9 s (14 atoms, 72 k-points) to 28 s (56 atoms, 4 k-points, cell with vacuum) on 4 vCPUs (AMD EPYC), summing to 89 s.", "r²SCAN single point with band energies, 3 runs (cell with vacuum): from 43 s (84 atoms, 9 k-points, bands at 16 k-points) to 58 s (84 atoms, 9 k-points, bands at 20 k-points) on 16 vCPUs (AMD EPYC), summing to 2.5 min.", "r²SCAN single point with band energies (14 atoms, 45 k-points, bands at 1 k-point): 5 s on 4 vCPUs (AMD EPYC).", "HSE06 single point with band energies (14 atoms, 45 k-points, bands at 2 k-points): 12 s on 16 vCPUs (AMD EPYC).", "HSE06 single point, 3 runs (cell with vacuum): from 45 s (56 atoms, 4 k-points) to 2.0 min (42 atoms, 6 k-points) on 16 vCPUs, summing to 3.6 min.", "Together these used 10 vCPU-hours.", "These runs were for 4 cuts of its faces together."]}}